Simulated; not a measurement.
{"formula": "Ca2ZrS4", "space_group": "Pbam", "property": "electronic permittivity and Born charges", "method": {"name": "HSE06 perturbation theory, with the ions held, on the structure from r²SCAN", "program": "dft", "known_error": "In our tests of HSE06 on 19 crystals without moments, the electronic permittivity was typically 2% from the measured one, and at worst 35% too low."}, "notes": ["The indices and the reflectance, at normal incidence, hold well below the gap and above the vibrations, and the polarisability is by Clausius and Mossotti's relation. A single permittivity is a mean over directions, and the single index and the reflectance follow from the mean electronic permittivity. The principal indices are listed lowest first, and the birefringence is their spread.", "Tensors have x along a and y in the plane of a and b, and a Born tensor is that of the atom at its site's listed position, with a row for each direction of the field. An element's sites are numbered in the structure's order.", "The structure's stability wasn't tested in HSE06.", "The remaining notes are on the crystal's structure and ground state.", "The gap in r²SCAN is typically 20 to 30% too narrow, by our tests."], "caution": "Some of these results are doubtful; see the notes after them.", "structure": {"cell": {"a": 6.999, "b": 11.764, "c": 3.888}, "sites": [["Ca", "4g", 0.0943, 0.3169, 0], ["Zr", "2b", 0, 0, 0.5], ["S", "4g", 0.238, 0.0453, 0], ["S", "4h", 0.1213, 0.7965, 0.5]], "relaxed_in": "r²SCAN", "starting_structure": "a calculated one from the Alexandria database"}, "values": {"electronic_permittivity": 5.65, "refractive_index": 2.38, "principal_refractive_indices": [2.287, 2.362, 2.48], "birefringence": 0.193, "reflectance_below_the_gap": 0.166, "electronic_polarisability_Å3_per_formula_unit": 23.2, "electronic_permittivity_tensor": [[5.23, 0, 0], [0, 5.58, 0], [0, 0, 6.15]], "born_charges_e": [{"site": "Ca", "mean": 2.47, "tensor": [[2.84, 0.29, 0], [0.61, 2.41, 0], [0, 0, 2.16]]}, {"site": "Zr", "mean": 5.21, "tensor": [[3.56, -0.53, 0], [-0.45, 5.04, 0], [0, 0, 7.05]]}, {"site": "S1", "mean": -2.65, "tensor": [[-2.56, -0.33, 0], [-0.4, -1.91, 0], [0, 0, -3.49]]}, {"site": "S2", "mean": -2.42, "tensor": [[-2.06, 0.34, 0], [0.41, -3.01, 0], [0, 0, -2.2]]}]}, "ground_state": {"method": "r²SCAN", "program": "dft", "energy_above_hull_meV_per_atom": 23, "magnetic_order": "none"}, "notes_on_the_results": {"notes": ["Those differ slightly, which adds to the error of any difference between the runs, and can by itself fail a check.", "The field's k-mesh was a little too coarse. So HSE06's response is corrected by two thirds of the change that r²SCAN shows from that mesh to a converged one, since HSE06's electronic permittivity changed by about that share in our tests. Uncorrected, the mean electronic permittivity is 5.52.", "The remaining notes are on the crystal's structure and ground state.", "Another structure of this formula, one from our own calculations in space group Cmmm, lies 21 meV per atom below the crystal."]}, "run_times": {"this_property": ["HSE06 single point (14 atoms, 16 k-points): 18 s on 16 vCPUs (Intel Xeon).", "HSE06 DFPT permittivity and Born charges with their ground state (14 atoms, 16 k-points): 9.4 min on 16 vCPUs (Intel Xeon).", "r²SCAN DFPT permittivity and Born charges with their ground state (14 atoms, 16 k-points): 2.0 min on 4 vCPUs (Intel Xeon).", "r²SCAN DFPT permittivity and Born charges with their ground state (14 atoms, 48 k-points, further k-points of its own for the field's response): 43 s on 16 vCPUs (AMD EPYC).", "Together these used 2.9 vCPU-hours."]}}